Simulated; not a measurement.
{"material": "amorphous Hf₀.₆Y₀.₄O₁.₈ on 4H-SiC", "family": "amorphous insulators on GaN and silicon carbide", "design": {"channel": "4H-SiC", "host": "Hf", "guest": "Y", "share": 0.4, "nitrogen": 0}, "what": "one periodic stack of partly crystallised Hf₀.₆Y₀.₄O₁.₈ and 4H-SiC(0001), with two interfaces", "formula": "Hf21Y14C120H24O75Si120", "method": "Quenched from the melt with the learned potential PET-MAD, and partly relaxed in r²SCAN with the channel's inner planes held. The barriers use this stack's line-up, HSE06 edges for the channel, and dielectric-dependent PBE0 edges for the vibrating glass. The channel is two mirrored halves, whose backs are capped with hydrogen and face each other across a gap.", "check_against_measurements": {"summary": "Barriers for holes were compared with 18 photoemission values from three groups, mostly of simple oxides on GaN. A change of insulator within one group's values was 0.63 eV off, against 1.03 eV for predicting no change, but among the metal oxides alone it was hardly better than predicting no change. Barriers for electrons failed the same check (1.6 eV off, no better than no change), and oxynitrides, the interface's own dipole and the other properties are unchecked.", "properties": {"barrier for holes": {"bar": "missed, with an error in a change of 0.63 eV, where 0.5 was allowed and predicting no change gives 1.03", "least_change_taken_as_resolved": "0.65 eV"}}, "failed": {"barrier for electrons": "an error in a change of 1.63 eV, against a bar of 0.50 and 1.60 for predicting no change"}}, "known_limit": "Against 12 measured cases on GaN and SiC, ten of this method's conduction edges were within about 0.8 eV, as often high as low. MgO's was about 3 eV too low, and that of an oxide of Al and Ti 1.5 eV too high. So a change in the barrier for electrons between insulators was no better than predicting none.", "caveats": ["By our own rule, a cell is partly crystallised if its cations' strongest Bragg peak is over half a perfect crystal's. Glassy ones have 0.15 to 0.4 of it, and some lie between.", "The hybrid's gaps of these glasses can miss those of real films by about 2 eV either way. Silica's is 9.9 eV against a measured 8.9 (Afanas'ev and Stesmans, 2000), and MgO's barriers on GaN are 2.3 eV for holes and 0.1 for electrons, against a measured 1.2 and 2.8 (Supardan and colleagues, 2019)."], "against_photoemission": "This very pair wasn't compared. In the check's HfO₂ on 4H-SiC, the insulator's conduction edge over the channel's valence edge is 0.23 eV above one group's measured value, and the barrier for holes is 0.57 eV above one group's measured value. This design may miss by another amount.", "quench_ps": 13.8, "partly_crystallised": true, "strongest_bragg_peak_of_the_cations": 0.634, "barriers_ev": {"electrons": 0.641, "holes": 2.436}, "r2scan_gap_at_one_k_point_ev": 2.754, "largest_force_left_ev_angstrom": 0.059, "structure_from_learned_potential": {"lattice_angstrom": [[9.228, 5.328, 0.0], [-9.228, 5.328, 0.0], [0.0, 0.0, 44.289]], "sites_fractional": [["Si", 0.0011, 0.5002, 0.6186], ["Si", 0.1625, 0.833, 0.6177], ["Si", 0.9985, 0.0002, 0.6197], ["Si", 0.1622, 0.3291, 0.619], ["Si", 0.3325, 0.66, 0.6188], ["Si", 0.3344, 0.1663, 0.6194], ["Si", 0.4945, 0.4976, 0.6181], ["Si", 0.6658, 0.8343, 0.6177], ["Si", 0.4882, 0.9913, 0.6186], ["Si", 0.6632, 0.331, 0.6198], ["Si", 0.8299, 0.6617, 0.6193], ["Si", 0.8261, 0.1621, 0.6199], ["C", 0.1674, 0.6662, 0.6048], ["C", 0.3284, 0.999, 0.6038], ["C", 0.1663, 0.1654, 0.6053], ["C", 0.328, 0.4944, 0.6039], ["C", 0.4963, 0.8287, 0.6043], ["C", 0.4996, 0.3332, 0.6049], ["C", 0.6644, 0.6645, 0.6051], ["C", 0.8331, 0.0009, 0.6045], ["C", 0.6601, 0.1626, 0.6058], ["C", 0.8318, 0.4967, 0.6051], ["C", 0.9941, 0.8308, 0.605], ["C", 0.9958, 0.3301, 0.6056], ["Si", 0.1671, 0.6667, 0.562], ["Si", 0.3325, 0.0001, 0.5617], ["Si", 0.1667, 0.1664, 0.5623], ["Si", 0.3322, 0.4988, 0.5616], ["Si", 0.4991, 0.8324, 0.5618], ["Si", 0.5, 0.3332, 0.5621], ["Si", 0.6665, 0.6663, 0.5621], ["Si", 0.8335, 0.0005, 0.562], ["Si", 0.6655, 0.1661, 0.5625], ["Si", 0.8329, 0.4993, 0.5622], ["Si", 0.9985, 0.8329, 0.5621], ["Si", 0.9991, 0.3325, 0.5623], ["C", 0.1667, 0.5, 0.5478], ["C", 0.3333, 0.8333, 0.5478], ["C", 0.1667, 1.0, 0.5478], ["C", 0.3333, 0.3333, 0.5478], ["C", 0.5, 0.6667, 0.5478], ["C", 0.5, 0.1667, 0.5478], ["C", 0.6667, 0.5, 0.5478], ["C", 0.8333, 0.8333, 0.5478], ["C", 0.6667, 1.0, 0.5478], ["C", 0.8333, 0.3333, 0.5478], ["C", 0.0, 0.6667, 0.5478], ["C", 0.0, 0.1667, 0.5478], ["Si", 0.1667, 0.5, 0.5051], ["Si", 0.3333, 0.8333, 0.5051], ["Si", 0.1667, 1.0, 0.5051], ["Si", 0.3333, 0.3333, 0.5051], ["Si", 0.5, 0.6667, 0.5051], ["Si", 0.5, 0.1667, 0.5051], ["Si", 0.6667, 0.5, 0.5051], ["Si", 0.8333, 0.8333, 0.5051], ["Si", 0.6667, 1.0, 0.5051], ["Si", 0.8333, 0.3333, 0.5051], ["Si", 0.0, 0.6667, 0.5051], ["Si", 0.0, 0.1667, 0.5051], ["C", 0.1667, 0.6667, 0.4908], ["C", 0.3333, 0.0, 0.4908], ["C", 0.1667, 0.1667, 0.4908], ["C", 0.3333, 0.5, 0.4908], ["C", 0.5, 0.8333, 0.4908], ["C", 0.5, 0.3333, 0.4908], ["C", 0.6667, 0.6667, 0.4908], ["C", 0.8333, 0.0, 0.4908], ["C", 0.6667, 0.1667, 0.4908], ["C", 0.8333, 0.5, 0.4908], ["C", 0.0, 0.8333, 0.4908], ["C", 0.0, 0.3333, 0.4908], ["Si", 0.1667, 0.6667, 0.4482], ["Si", 0.3333, 0.0, 0.4482], ["Si", 0.1667, 0.1667, 0.4482], ["Si", 0.3333, 0.5, 0.4482], ["Si", 0.5, 0.8333, 0.4482], ["Si", 0.5, 0.3333, 0.4482], ["Si", 0.6667, 0.6667, 0.4482], ["Si", 0.8333, 0.0, 0.4482], ["Si", 0.6667, 0.1667, 0.4482], ["Si", 0.8333, 0.5, 0.4482], ["Si", 0.0, 0.8333, 0.4482], ["Si", 0.0, 0.3333, 0.4482], ["C", 1.0, 0.5, 0.4341], ["C", 0.1667, 0.8333, 0.4341], ["C", 0.0, 0.0, 0.4341], ["C", 0.1667, 0.3333, 0.4341], ["C", 0.3333, 0.6667, 0.4341], ["C", 0.3333, 0.1667, 0.4341], ["C", 0.5, 0.5, 0.4341], ["C", 0.6667, 0.8333, 0.4341], ["C", 0.5, 1.0, 0.4341], ["C", 0.6667, 0.3333, 0.4341], ["C", 0.8333, 0.6667, 0.4341], ["C", 0.8333, 0.1667, 0.4341], ["Si", 1.0, 0.5, 0.3914], ["Si", 0.1667, 0.8333, 0.3914], ["Si", 0.0, 0.0, 0.3914], ["Si", 0.1667, 0.3333, 0.3914], ["Si", 0.3333, 0.6667, 0.3914], ["Si", 0.3333, 0.1667, 0.3914], ["Si", 0.5, 0.5, 0.3914], ["Si", 0.6667, 0.8333, 0.3914], ["Si", 0.5, 1.0, 0.3914], ["Si", 0.6667, 0.3333, 0.3914], ["Si", 0.8333, 0.6667, 0.3914], ["Si", 0.8333, 0.1667, 0.3914], ["C", 0.1667, 0.6667, 0.3771], ["C", 0.3333, 0.0, 0.3771], ["C", 0.1667, 0.1667, 0.3771], ["C", 0.3333, 0.5, 0.3771], ["C", 0.5, 0.8333, 0.3771], ["C", 0.5, 0.3333, 0.3771], ["C", 0.6667, 0.6667, 0.3771], ["C", 0.8333, 0.0, 0.3771], ["C", 0.6667, 0.1667, 0.3771], ["C", 0.8333, 0.5, 0.3771], ["C", 0.0, 0.8333, 0.3771], ["C", 0.0, 0.3333, 0.3771], ["H", 0.1667, 0.6667, 0.353], ["H", 0.3333, 0.0, 0.353], ["H", 0.1667, 0.1667, 0.353], ["H", 0.3333, 0.5, 0.353], ["H", 0.5, 0.8333, 0.353], ["H", 0.5, 0.3333, 0.353], ["H", 0.6667, 0.6667, 0.353], ["H", 0.8333, 0.0, 0.353], ["H", 0.6667, 0.1667, 0.353], ["H", 0.8333, 0.5, 0.353], ["H", 0.0, 0.8333, 0.353], ["H", 0.0, 0.3333, 0.353], ["Si", 0.0019, 0.5024, 0.9993], ["Si", 0.1671, 0.8329, 0.9996], ["Si", 0.0034, 0.0089, 0.0], ["Si", 0.1636, 0.3374, 0.9985], ["Si", 0.3373, 0.674, 0.9984], ["Si", 0.3319, 0.1719, 0.0008], ["Si", 0.4987, 0.5016, 0.9984], ["Si", 0.6694, 0.8337, 0.9989], ["Si", 0.4998, 0.0093, 0.0005], ["Si", 0.6706, 0.3401, 0.0006], ["Si", 0.8333, 0.6717, 0.9982], ["Si", 0.8292, 0.1654, 0.0005], ["C", 0.1685, 0.6679, 0.0137], ["C", 0.3307, 0.0025, 0.0139], ["C", 0.1685, 0.1746, 0.0144], ["C", 0.3325, 0.5042, 0.0125], ["C", 0.5029, 0.84, 0.0128], ["C", 0.501, 0.3365, 0.0142], ["C", 0.6662, 0.6672, 0.0137], ["C", 0.8328, 0.0009, 0.0141], ["C", 0.6666, 0.1712, 0.0148], ["C", 0.8373, 0.5065, 0.0132], ["C", 0.0014, 0.8371, 0.0131], ["C", 0.9975, 0.3344, 0.0138], ["Si", 0.1669, 0.6665, 0.0566], ["Si", 0.3326, 0.0002, 0.0569], ["Si", 0.1671, 0.1684, 0.0569], ["Si", 0.3331, 0.5008, 0.056], ["Si", 0.5006, 0.8343, 0.0562], ["Si", 0.5001, 0.3341, 0.0567], ["Si", 0.6667, 0.6667, 0.0563], ["Si", 0.833, 0.9997, 0.0567], ["Si", 0.6667, 0.1673, 0.0572], ["Si", 0.8342, 0.5015, 0.0564], ["Si", 0.0, 0.8337, 0.0562], ["Si", 0.9998, 0.3336, 0.0566], ["C", 0.1667, 0.5, 0.0709], ["C", 0.3333, 0.8333, 0.0709], ["C", 0.1667, 1.0, 0.0709], ["C", 0.3333, 0.3333, 0.0709], ["C", 0.5, 0.6667, 0.0709], ["C", 0.5, 0.1667, 0.0709], ["C", 0.6667, 0.5, 0.0709], ["C", 0.8333, 0.8333, 0.0709], ["C", 0.6667, 1.0, 0.0709], ["C", 0.8333, 0.3333, 0.0709], ["C", 0.0, 0.6667, 0.0709], ["C", 0.0, 0.1667, 0.0709], ["Si", 0.1667, 0.5, 0.1137], ["Si", 0.3333, 0.8333, 0.1137], ["Si", 0.1667, 1.0, 0.1137], ["Si", 0.3333, 0.3333, 0.1137], ["Si", 0.5, 0.6667, 0.1137], ["Si", 0.5, 0.1667, 0.1137], ["Si", 0.6667, 0.5, 0.1137], ["Si", 0.8333, 0.8333, 0.1137], ["Si", 0.6667, 1.0, 0.1137], ["Si", 0.8333, 0.3333, 0.1137], ["Si", 0.0, 0.6667, 0.1137], ["Si", 0.0, 0.1667, 0.1137], ["C", 0.1667, 0.6667, 0.1279], ["C", 0.3333, 0.0, 0.1279], ["C", 0.1667, 0.1667, 0.1279], ["C", 0.3333, 0.5, 0.1279], ["C", 0.5, 0.8333, 0.1279], ["C", 0.5, 0.3333, 0.1279], ["C", 0.6667, 0.6667, 0.1279], ["C", 0.8333, 0.0, 0.1279], ["C", 0.6667, 0.1667, 0.1279], ["C", 0.8333, 0.5, 0.1279], ["C", 0.0, 0.8333, 0.1279], ["C", 0.0, 0.3333, 0.1279], ["Si", 0.1667, 0.6667, 0.1706], ["Si", 0.3333, 0.0, 0.1706], ["Si", 0.1667, 0.1667, 0.1706], ["Si", 0.3333, 0.5, 0.1706], ["Si", 0.5, 0.8333, 0.1706], ["Si", 0.5, 0.3333, 0.1706], ["Si", 0.6667, 0.6667, 0.1706], ["Si", 0.8333, 0.0, 0.1706], ["Si", 0.6667, 0.1667, 0.1706], ["Si", 0.8333, 0.5, 0.1706], ["Si", 0.0, 0.8333, 0.1706], ["Si", 0.0, 0.3333, 0.1706], ["C", 1.0, 0.5, 0.1846], ["C", 0.1667, 0.8333, 0.1846], ["C", 0.0, 0.0, 0.1846], ["C", 0.1667, 0.3333, 0.1846], ["C", 0.3333, 0.6667, 0.1846], ["C", 0.3333, 0.1667, 0.1846], ["C", 0.5, 0.5, 0.1846], ["C", 0.6667, 0.8333, 0.1846], ["C", 0.5, 1.0, 0.1846], ["C", 0.6667, 0.3333, 0.1846], ["C", 0.8333, 0.6667, 0.1846], ["C", 0.8333, 0.1667, 0.1846], ["Si", 1.0, 0.5, 0.2274], ["Si", 0.1667, 0.8333, 0.2274], ["Si", 0.0, 0.0, 0.2274], ["Si", 0.1667, 0.3333, 0.2274], ["Si", 0.3333, 0.6667, 0.2274], ["Si", 0.3333, 0.1667, 0.2274], ["Si", 0.5, 0.5, 0.2274], ["Si", 0.6667, 0.8333, 0.2274], ["Si", 0.5, 1.0, 0.2274], ["Si", 0.6667, 0.3333, 0.2274], ["Si", 0.8333, 0.6667, 0.2274], ["Si", 0.8333, 0.1667, 0.2274], ["C", 0.1667, 0.6667, 0.2416], ["C", 0.3333, 0.0, 0.2416], ["C", 0.1667, 0.1667, 0.2416], ["C", 0.3333, 0.5, 0.2416], ["C", 0.5, 0.8333, 0.2416], ["C", 0.5, 0.3333, 0.2416], ["C", 0.6667, 0.6667, 0.2416], ["C", 0.8333, 0.0, 0.2416], ["C", 0.6667, 0.1667, 0.2416], ["C", 0.8333, 0.5, 0.2416], ["C", 0.0, 0.8333, 0.2416], ["C", 0.0, 0.3333, 0.2416], ["H", 0.1667, 0.6667, 0.2658], ["H", 0.3333, 0.0, 0.2658], ["H", 0.1667, 0.1667, 0.2658], ["H", 0.3333, 0.5, 0.2658], ["H", 0.5, 0.8333, 0.2658], ["H", 0.5, 0.3333, 0.2658], ["H", 0.6667, 0.6667, 0.2658], ["H", 0.8333, 0.0, 0.2658], ["H", 0.6667, 0.1667, 0.2658], ["H", 0.8333, 0.5, 0.2658], ["H", 0.0, 0.8333, 0.2658], ["H", 0.0, 0.3333, 0.2658], ["Y", 0.3811, 0.5792, 0.8062], ["Hf", 0.5647, 0.4901, 0.7523], ["O", 0.6652, 0.3386, 0.6578], ["O", 0.6282, 0.3175, 0.8482], ["O", 0.6667, 0.8249, 0.9617], ["O", 0.4744, 0.9767, 0.8483], ["O", 0.5992, 0.1398, 0.7744], ["O", 0.3284, 0.637, 0.6561], ["O", 0.8322, 0.6806, 0.9611], ["O", 0.4732, 0.3426, 0.9106], ["O", 0.0536, 0.6169, 0.7705], ["Hf", 0.9517, 0.3069, 0.9341], ["O", 0.7464, 0.4863, 0.7708], ["Y", 0.0906, 0.9625, 0.8125], ["O", 0.3352, 0.8141, 0.9016], ["O", 0.8005, 0.2839, 0.9047], ["Hf", 0.2942, 0.9902, 0.8755], ["O", 0.2958, 0.6243, 0.8488], ["O", 0.2865, 0.3788, 0.8752], ["O", 0.5316, 0.5344, 0.832], ["O", 0.147, 0.3351, 0.9613], ["O", 0.342, 0.4333, 0.7666], ["Hf", 0.4841, 0.3794, 0.8641], ["O", 0.7628, 0.9976, 0.7886], ["O", 0.4705, 0.4474, 0.7088], ["O", 0.0802, 0.1445, 0.7856], ["O", 0.7527, 0.1767, 0.8287], ["Hf", 0.9189, 0.67, 0.7537], ["O", 0.2785, 0.8835, 0.7181], ["O", 0.0006, 0.1715, 0.9103], ["Hf", 0.943, 0.1904, 0.8072], ["O", 0.1661, 0.8162, 0.9623], ["O", 0.7415, 0.6631, 0.7294], ["O", 0.96, 0.4906, 0.8542], ["O", 0.3444, 0.6963, 0.9608], ["O", 0.1576, 0.327, 0.657], ["O", 0.9904, 0.6843, 0.7083], ["O", 0.334, 0.1601, 0.851], ["O", 0.8173, 0.1614, 0.9635], ["Y", 0.2168, 0.7162, 0.6863], ["Hf", 0.9165, 0.6427, 0.8703], ["O", 0.822, 0.6454, 0.657], ["O", 0.4118, 0.8688, 0.7792], ["Y", 0.115, 0.9433, 0.6925], ["O", 0.1551, 0.834, 0.6543], ["Hf", 0.5817, 0.9884, 0.8062], ["O", 0.9026, 0.8146, 0.7812], ["O", 0.6691, 0.842, 0.6543], ["O", 0.0335, 0.6961, 0.9087], ["O", 0.9935, 0.2065, 0.8519], ["Hf", 0.2424, 0.2159, 0.7531], ["Y", 0.236, 0.2627, 0.9238], ["O", 0.2273, 0.0198, 0.772], ["Y", 0.9747, 0.1605, 0.6909], ["Hf", 0.7412, 0.2533, 0.74], ["O", 0.6852, 0.9889, 0.8849], ["Hf", 0.7272, 0.7355, 0.8165], ["O", 0.2058, 0.0453, 0.9084], ["O", 0.5707, 0.8013, 0.8283], ["O", 0.7846, 0.1034, 0.7229], ["O", 0.0071, 0.0119, 0.6567], ["Y", 0.6169, 0.9808, 0.6863], ["O", 0.0172, 0.0279, 0.964], ["O", 0.3515, 0.1736, 0.6563], ["Hf", 0.1759, 0.6637, 0.9315], ["O", 0.9307, 0.3983, 0.7158], ["Y", 0.8077, 0.4142, 0.8135], ["O", 0.8328, 0.6326, 0.8278], ["Y", 0.6503, 0.6246, 0.927], ["O", 0.8853, 0.9296, 0.8367], ["O", 0.0082, 0.5113, 0.656], ["O", 0.1203, 0.4787, 0.9071], ["O", 0.4623, 0.9684, 0.6546], ["O", 0.2583, 0.5782, 0.7148], ["Hf", 0.6676, 0.1767, 0.8713], ["O", 0.7089, 0.5501, 0.8845], ["O", 0.8925, 0.305, 0.7757], ["O", 0.0125, 0.4994, 0.9613], ["O", 0.6747, 0.3422, 0.9634], ["O", 0.596, 0.8023, 0.7124], ["Y", 0.7683, 0.8885, 0.7466], ["O", 0.4988, 0.0307, 0.9631], ["Hf", 0.4843, 0.2561, 0.693], ["Y", 0.5495, 0.8935, 0.9344], ["O", 0.1298, 0.4094, 0.8112], ["O", 0.5431, 0.1205, 0.7142], ["O", 0.5284, 0.7139, 0.9026], ["O", 0.9639, 0.9793, 0.7183], ["O", 0.4818, 0.4998, 0.6552], ["Hf", 0.8568, 0.496, 0.6855], ["O", 0.4558, 0.2709, 0.7565], ["O", 0.1116, 0.8477, 0.8528], ["O", 0.1593, 0.3024, 0.72], ["O", 0.8649, 0.8415, 0.8993], ["O", 0.6019, 0.6696, 0.7784], ["Hf", 0.8828, 0.0148, 0.8792], ["O", 0.3357, 0.1785, 0.9631], ["O", 0.815, 0.1513, 0.657], ["O", 0.2866, 0.1403, 0.7134], ["Hf", 0.3909, 0.0124, 0.7522], ["Y", 0.6572, 0.6744, 0.6845], ["Hf", 0.3045, 0.462, 0.6877], ["O", 0.6849, 0.3938, 0.7146], ["Hf", 0.1299, 0.4251, 0.8615], ["O", 0.5001, 0.1004, 0.9013], ["Y", 0.0195, 0.8716, 0.9356], ["Hf", 0.5085, 0.2125, 0.9388], ["O", 0.4948, 0.4954, 0.9619], ["Y", 0.1078, 0.4609, 0.7532], ["Hf", 0.4634, 0.7865, 0.8687]]}, "structure_after_r2scan": {"lattice_angstrom": [[9.228, 5.328, 0.0], [-9.228, 5.328, 0.0], [0.0, 0.0, 44.289]], "sites_fractional": [["Si", 0.0031, 0.4996, 0.6185], ["Si", 0.1649, 0.8324, 0.6178], ["Si", 0.0008, 1.0, 0.6197], ["Si", 0.1644, 0.3291, 0.619], ["Si", 0.3347, 0.6601, 0.6188], ["Si", 0.3364, 0.1659, 0.6196], ["Si", 0.496, 0.4972, 0.6182], ["Si", 0.668, 0.8342, 0.6176], ["Si", 0.4908, 0.9919, 0.6187], ["Si", 0.6654, 0.3309, 0.6197], ["Si", 0.8327, 0.6619, 0.6194], ["Si", 0.8283, 0.1617, 0.62], ["C", 0.1691, 0.6657, 0.6048], ["C", 0.3303, 0.9988, 0.604], ["C", 0.1683, 0.1654, 0.6054], ["C", 0.3298, 0.4943, 0.604], ["C", 0.4984, 0.8291, 0.6044], ["C", 0.5012, 0.333, 0.6051], ["C", 0.6663, 0.6641, 0.6053], ["C", 0.835, 0.0005, 0.6045], ["C", 0.6622, 0.1627, 0.6058], ["C", 0.8336, 0.4966, 0.6052], ["C", 0.9966, 0.8307, 0.6051], ["C", 0.9976, 0.3297, 0.6057], ["Si", 0.1675, 0.6666, 0.562], ["Si", 0.3328, 0.0001, 0.5618], ["Si", 0.1672, 0.1664, 0.5623], ["Si", 0.3324, 0.4988, 0.5617], ["Si", 0.4993, 0.8324, 0.5619], ["Si", 0.5002, 0.3331, 0.5622], ["Si", 0.6668, 0.6661, 0.5621], ["Si", 0.834, 0.0005, 0.5621], ["Si", 0.6658, 0.166, 0.5625], ["Si", 0.8332, 0.4992, 0.5622], ["Si", 0.9989, 0.833, 0.5622], ["Si", 0.9994, 0.3323, 0.5623], ["C", 0.1667, 0.5, 0.5478], ["C", 0.3333, 0.8333, 0.5478], ["C", 0.1667, 1.0, 0.5478], ["C", 0.3333, 0.3333, 0.5478], ["C", 0.5, 0.6667, 0.5478], ["C", 0.5, 0.1667, 0.5478], ["C", 0.6667, 0.5, 0.5478], ["C", 0.8333, 0.8333, 0.5478], ["C", 0.6667, 1.0, 0.5478], ["C", 0.8333, 0.3333, 0.5478], ["C", 0.0, 0.6667, 0.5478], ["C", 0.0, 0.1667, 0.5478], ["Si", 0.1667, 0.5, 0.5051], ["Si", 0.3333, 0.8333, 0.5051], ["Si", 0.1667, 1.0, 0.5051], ["Si", 0.3333, 0.3333, 0.5051], ["Si", 0.5, 0.6667, 0.5051], ["Si", 0.5, 0.1667, 0.5051], ["Si", 0.6667, 0.5, 0.5051], ["Si", 0.8333, 0.8333, 0.5051], ["Si", 0.6667, 1.0, 0.5051], ["Si", 0.8333, 0.3333, 0.5051], ["Si", 0.0, 0.6667, 0.5051], ["Si", 0.0, 0.1667, 0.5051], ["C", 0.1667, 0.6667, 0.4908], ["C", 0.3333, 0.0, 0.4908], ["C", 0.1667, 0.1667, 0.4908], ["C", 0.3333, 0.5, 0.4908], ["C", 0.5, 0.8333, 0.4908], ["C", 0.5, 0.3333, 0.4908], ["C", 0.6667, 0.6667, 0.4908], ["C", 0.8333, 0.0, 0.4908], ["C", 0.6667, 0.1667, 0.4908], ["C", 0.8333, 0.5, 0.4908], ["C", 0.0, 0.8333, 0.4908], ["C", 0.0, 0.3333, 0.4908], ["Si", 0.1667, 0.6667, 0.4482], ["Si", 0.3333, 0.0, 0.4482], ["Si", 0.1667, 0.1667, 0.4482], ["Si", 0.3333, 0.5, 0.4482], ["Si", 0.5, 0.8333, 0.4482], ["Si", 0.5, 0.3333, 0.4482], ["Si", 0.6667, 0.6667, 0.4482], ["Si", 0.8333, 0.0, 0.4482], ["Si", 0.6667, 0.1667, 0.4482], ["Si", 0.8333, 0.5, 0.4482], ["Si", 0.0, 0.8333, 0.4482], ["Si", 0.0, 0.3333, 0.4482], ["C", 1.0, 0.5, 0.4341], ["C", 0.1667, 0.8333, 0.4341], ["C", 0.0, 0.0, 0.4341], ["C", 0.1667, 0.3333, 0.4341], ["C", 0.3333, 0.6667, 0.4341], ["C", 0.3333, 0.1667, 0.4341], ["C", 0.5, 0.5, 0.4341], ["C", 0.6667, 0.8333, 0.4341], ["C", 0.5, 1.0, 0.4341], ["C", 0.6667, 0.3333, 0.4341], ["C", 0.8333, 0.6667, 0.4341], ["C", 0.8333, 0.1667, 0.4341], ["Si", 1.0, 0.5, 0.3914], ["Si", 0.1667, 0.8333, 0.3914], ["Si", 0.0, 0.0, 0.3914], ["Si", 0.1667, 0.3333, 0.3914], ["Si", 0.3333, 0.6667, 0.3914], ["Si", 0.3333, 0.1667, 0.3914], ["Si", 0.5, 0.5, 0.3914], ["Si", 0.6667, 0.8333, 0.3914], ["Si", 0.5, 1.0, 0.3914], ["Si", 0.6667, 0.3333, 0.3914], ["Si", 0.8333, 0.6667, 0.3914], ["Si", 0.8333, 0.1667, 0.3914], ["C", 0.1667, 0.6667, 0.3771], ["C", 0.3333, 0.0, 0.3771], ["C", 0.1667, 0.1667, 0.3771], ["C", 0.3333, 0.5, 0.3771], ["C", 0.5, 0.8333, 0.3771], ["C", 0.5, 0.3333, 0.3771], ["C", 0.6667, 0.6667, 0.3771], ["C", 0.8333, 0.0, 0.3771], ["C", 0.6667, 0.1667, 0.3771], ["C", 0.8333, 0.5, 0.3771], ["C", 0.0, 0.8333, 0.3771], ["C", 0.0, 0.3333, 0.3771], ["H", 0.1667, 0.6667, 0.353], ["H", 0.3333, 0.0, 0.353], ["H", 0.1667, 0.1667, 0.353], ["H", 0.3333, 0.5, 0.353], ["H", 0.5, 0.8333, 0.353], ["H", 0.5, 0.3333, 0.353], ["H", 0.6667, 0.6667, 0.353], ["H", 0.8333, 0.0, 0.353], ["H", 0.6667, 0.1667, 0.353], ["H", 0.8333, 0.5, 0.353], ["H", 0.0, 0.8333, 0.353], ["H", 0.0, 0.3333, 0.353], ["Si", 0.0036, 0.5012, 0.9988], ["Si", 0.1689, 0.8324, 0.0003], ["Si", 0.0007, 0.0043, 0.0007], ["Si", 0.1655, 0.335, 0.9999], ["Si", 0.3388, 0.6727, 0.9993], ["Si", 0.3312, 0.1712, 0.0014], ["Si", 0.4968, 0.4996, 0.9986], ["Si", 0.6698, 0.8325, 0.9996], ["Si", 0.4994, 0.0063, 0.0007], ["Si", 0.6675, 0.337, 0.9999], ["Si", 0.8376, 0.6726, 0.9979], ["Si", 0.8295, 0.1642, 0.0001], ["C", 0.1689, 0.6665, 0.0139], ["C", 0.332, 0.0023, 0.0142], ["C", 0.1667, 0.171, 0.015], ["C", 0.333, 0.5029, 0.0133], ["C", 0.5037, 0.8388, 0.0134], ["C", 0.5007, 0.3362, 0.0144], ["C", 0.667, 0.6653, 0.0132], ["C", 0.8321, 0.0003, 0.0144], ["C", 0.667, 0.1699, 0.0143], ["C", 0.837, 0.5039, 0.0123], ["C", 0.0028, 0.8358, 0.0138], ["C", 0.9977, 0.3328, 0.0135], ["Si", 0.1667, 0.666, 0.0566], ["Si", 0.3328, 0.0002, 0.0569], ["Si", 0.1667, 0.1676, 0.0571], ["Si", 0.3333, 0.5005, 0.0563], ["Si", 0.5008, 0.8343, 0.0565], ["Si", 0.5002, 0.3342, 0.0568], ["Si", 0.6667, 0.666, 0.0562], ["Si", 0.8327, 0.9998, 0.0568], ["Si", 0.6667, 0.1671, 0.0569], ["Si", 0.8342, 0.5009, 0.056], ["Si", 0.0003, 0.8334, 0.0565], ["Si", 0.9994, 0.3331, 0.0565], ["C", 0.1667, 0.5, 0.0709], ["C", 0.3333, 0.8333, 0.0709], ["C", 0.1667, 1.0, 0.0709], ["C", 0.3333, 0.3333, 0.0709], ["C", 0.5, 0.6667, 0.0709], ["C", 0.5, 0.1667, 0.0709], ["C", 0.6667, 0.5, 0.0709], ["C", 0.8333, 0.8333, 0.0709], ["C", 0.6667, 1.0, 0.0709], ["C", 0.8333, 0.3333, 0.0709], ["C", 0.0, 0.6667, 0.0709], ["C", 0.0, 0.1667, 0.0709], ["Si", 0.1667, 0.5, 0.1137], ["Si", 0.3333, 0.8333, 0.1137], ["Si", 0.1667, 1.0, 0.1137], ["Si", 0.3333, 0.3333, 0.1137], ["Si", 0.5, 0.6667, 0.1137], ["Si", 0.5, 0.1667, 0.1137], ["Si", 0.6667, 0.5, 0.1137], ["Si", 0.8333, 0.8333, 0.1137], ["Si", 0.6667, 1.0, 0.1137], ["Si", 0.8333, 0.3333, 0.1137], ["Si", 0.0, 0.6667, 0.1137], ["Si", 0.0, 0.1667, 0.1137], ["C", 0.1667, 0.6667, 0.1279], ["C", 0.3333, 0.0, 0.1279], ["C", 0.1667, 0.1667, 0.1279], ["C", 0.3333, 0.5, 0.1279], ["C", 0.5, 0.8333, 0.1279], ["C", 0.5, 0.3333, 0.1279], ["C", 0.6667, 0.6667, 0.1279], ["C", 0.8333, 0.0, 0.1279], ["C", 0.6667, 0.1667, 0.1279], ["C", 0.8333, 0.5, 0.1279], ["C", 0.0, 0.8333, 0.1279], ["C", 0.0, 0.3333, 0.1279], ["Si", 0.1667, 0.6667, 0.1706], ["Si", 0.3333, 0.0, 0.1706], ["Si", 0.1667, 0.1667, 0.1706], ["Si", 0.3333, 0.5, 0.1706], ["Si", 0.5, 0.8333, 0.1706], ["Si", 0.5, 0.3333, 0.1706], ["Si", 0.6667, 0.6667, 0.1706], ["Si", 0.8333, 0.0, 0.1706], ["Si", 0.6667, 0.1667, 0.1706], ["Si", 0.8333, 0.5, 0.1706], ["Si", 0.0, 0.8333, 0.1706], ["Si", 0.0, 0.3333, 0.1706], ["C", 1.0, 0.5, 0.1846], ["C", 0.1667, 0.8333, 0.1846], ["C", 0.0, 0.0, 0.1846], ["C", 0.1667, 0.3333, 0.1846], ["C", 0.3333, 0.6667, 0.1846], ["C", 0.3333, 0.1667, 0.1846], ["C", 0.5, 0.5, 0.1846], ["C", 0.6667, 0.8333, 0.1846], ["C", 0.5, 1.0, 0.1846], ["C", 0.6667, 0.3333, 0.1846], ["C", 0.8333, 0.6667, 0.1846], ["C", 0.8333, 0.1667, 0.1846], ["Si", 1.0, 0.5, 0.2274], ["Si", 0.1667, 0.8333, 0.2274], ["Si", 0.0, 0.0, 0.2274], ["Si", 0.1667, 0.3333, 0.2274], ["Si", 0.3333, 0.6667, 0.2274], ["Si", 0.3333, 0.1667, 0.2274], ["Si", 0.5, 0.5, 0.2274], ["Si", 0.6667, 0.8333, 0.2274], ["Si", 0.5, 1.0, 0.2274], ["Si", 0.6667, 0.3333, 0.2274], ["Si", 0.8333, 0.6667, 0.2274], ["Si", 0.8333, 0.1667, 0.2274], ["C", 0.1667, 0.6667, 0.2416], ["C", 0.3333, 0.0, 0.2416], ["C", 0.1667, 0.1667, 0.2416], ["C", 0.3333, 0.5, 0.2416], ["C", 0.5, 0.8333, 0.2416], ["C", 0.5, 0.3333, 0.2416], ["C", 0.6667, 0.6667, 0.2416], ["C", 0.8333, 0.0, 0.2416], ["C", 0.6667, 0.1667, 0.2416], ["C", 0.8333, 0.5, 0.2416], ["C", 0.0, 0.8333, 0.2416], ["C", 0.0, 0.3333, 0.2416], ["H", 0.1667, 0.6667, 0.2658], ["H", 0.3333, 0.0, 0.2658], ["H", 0.1667, 0.1667, 0.2658], ["H", 0.3333, 0.5, 0.2658], ["H", 0.5, 0.8333, 0.2658], ["H", 0.5, 0.3333, 0.2658], ["H", 0.6667, 0.6667, 0.2658], ["H", 0.8333, 0.0, 0.2658], ["H", 0.6667, 0.1667, 0.2658], ["H", 0.8333, 0.5, 0.2658], ["H", 0.0, 0.8333, 0.2658], ["H", 0.0, 0.3333, 0.2658], ["Y", 0.402, 0.5833, 0.807], ["Hf", 0.5745, 0.4878, 0.7528], ["O", 0.6688, 0.339, 0.6579], ["O", 0.6856, 0.3531, 0.8495], ["O", 0.67, 0.8242, 0.9625], ["O", 0.5047, 0.9879, 0.8489], ["O", 0.6116, 0.1368, 0.7737], ["O", 0.333, 0.6374, 0.6562], ["O", 0.8466, 0.6879, 0.961], ["O", 0.5071, 0.3634, 0.9116], ["O", 0.0452, 0.6057, 0.7737], ["Hf", 0.9766, 0.3062, 0.9352], ["O", 0.7553, 0.4921, 0.7728], ["Y", 0.0946, 0.9428, 0.8107], ["O", 0.3629, 0.8245, 0.9022], ["O", 0.8584, 0.2924, 0.8996], ["Hf", 0.338, 0.0084, 0.8748], ["O", 0.3224, 0.6362, 0.8489], ["O", 0.3233, 0.4038, 0.8743], ["O", 0.5676, 0.5513, 0.8308], ["O", 0.1559, 0.3338, 0.9627], ["O", 0.3551, 0.4318, 0.7678], ["Hf", 0.53, 0.4052, 0.8649], ["O", 0.7749, 0.9906, 0.7882], ["O", 0.4764, 0.444, 0.7091], ["O", 0.1016, 0.1456, 0.7865], ["O", 0.7777, 0.1818, 0.8278], ["Hf", 0.9222, 0.6668, 0.7523], ["O", 0.2885, 0.8808, 0.7181], ["O", 0.0407, 0.1754, 0.9118], ["Hf", 0.9622, 0.1864, 0.8083], ["O", 0.1744, 0.8189, 0.9631], ["O", 0.7468, 0.6595, 0.7286], ["O", 0.0053, 0.5289, 0.8553], ["O", 0.3502, 0.6933, 0.9621], ["O", 0.1615, 0.3275, 0.6571], ["O", 0.9982, 0.6814, 0.708], ["O", 0.3958, 0.1897, 0.854], ["O", 0.8208, 0.1607, 0.9624], ["Y", 0.2187, 0.7109, 0.6864], ["Hf", 0.9455, 0.6795, 0.872], ["O", 0.8267, 0.645, 0.6572], ["O", 0.4257, 0.8684, 0.7802], ["Y", 0.1256, 0.9466, 0.6914], ["O", 0.1593, 0.8307, 0.6543], ["Hf", 0.6011, 0.9939, 0.806], ["O", 0.912, 0.818, 0.7777], ["O", 0.6725, 0.8409, 0.6543], ["O", 0.0577, 0.7103, 0.9099], ["O", 0.0259, 0.226, 0.8527], ["Hf", 0.2553, 0.2147, 0.7533], ["Y", 0.2846, 0.3243, 0.9239], ["O", 0.2417, 0.0165, 0.7719], ["Y", 0.9814, 0.1599, 0.6905], ["Hf", 0.7538, 0.2509, 0.74], ["O", 0.7168, 0.996, 0.8851], ["Hf", 0.7462, 0.7527, 0.8143], ["O", 0.2762, 0.0694, 0.9119], ["O", 0.5923, 0.8091, 0.8288], ["O", 0.7916, 0.0994, 0.7223], ["O", 0.0103, 0.0107, 0.6567], ["Y", 0.6217, 0.9792, 0.6856], ["O", 0.0032, 0.0132, 0.9648], ["O", 0.3529, 0.1719, 0.6566], ["Hf", 0.1957, 0.6714, 0.9325], ["O", 0.9402, 0.3987, 0.7155], ["Y", 0.8741, 0.4544, 0.8131], ["O", 0.8835, 0.6811, 0.8274], ["Y", 0.6621, 0.6217, 0.9303], ["O", 0.912, 0.9613, 0.8336], ["O", 0.0112, 0.5089, 0.6559], ["O", 0.1576, 0.4843, 0.9095], ["O", 0.4679, 0.9723, 0.6549], ["O", 0.2652, 0.5761, 0.7151], ["Hf", 0.7024, 0.1949, 0.8701], ["O", 0.7357, 0.5768, 0.885], ["O", 0.9077, 0.2974, 0.7744], ["O", 0.0223, 0.4984, 0.9608], ["O", 0.6576, 0.3317, 0.9629], ["O", 0.5993, 0.7995, 0.712], ["Y", 0.775, 0.8874, 0.7451], ["O", 0.4978, 0.0238, 0.9631], ["Hf", 0.4921, 0.255, 0.693], ["Y", 0.5856, 0.9198, 0.9335], ["O", 0.1367, 0.4176, 0.8107], ["O", 0.5528, 0.1206, 0.7141], ["O", 0.5564, 0.7241, 0.9038], ["O", 0.9721, 0.9782, 0.7175], ["O", 0.4844, 0.4982, 0.6554], ["Hf", 0.8607, 0.493, 0.6851], ["O", 0.4671, 0.2685, 0.7565], ["O", 0.1511, 0.8771, 0.8536], ["O", 0.168, 0.301, 0.7205], ["O", 0.9283, 0.8657, 0.8927], ["O", 0.6131, 0.6744, 0.7775], ["Hf", 0.9189, 0.0371, 0.8785], ["O", 0.33, 0.1793, 0.9642], ["O", 0.8191, 0.1519, 0.6572], ["O", 0.2962, 0.1388, 0.7135], ["Hf", 0.4038, 0.0091, 0.7521], ["Y", 0.6606, 0.6727, 0.6838], ["Hf", 0.3101, 0.4593, 0.6878], ["O", 0.6938, 0.3934, 0.7155], ["Hf", 0.152, 0.4446, 0.8625], ["O", 0.5468, 0.1129, 0.9025], ["Y", 0.062, 0.9047, 0.9344], ["Hf", 0.4918, 0.1941, 0.938], ["O", 0.4843, 0.4927, 0.9617], ["Y", 0.1197, 0.46, 0.754], ["Hf", 0.491, 0.7948, 0.87]]}, "definitions": "The barrier for holes is the channel's valence edge less the insulator's, and that for electrons is the insulator's conduction edge less the channel's. By our own rule, the glass's valence edge passes over one filled level for every 20 anions, which in oxides usually puts it 0.2 to 0.7 eV under the highest, and with nitrogen can put it further. Its conduction edge passes over up to as many empty levels that are spread over fewer than ten atoms.", "run_times": ["r²SCAN and HSE06 on the channel's crystal (8 atoms): 8 s on 16 vCPUs (Intel Xeon).", "melt, quench and vibrations of the glass with PET-MAD, 6 runs (98 atoms): 840 to 2,574 s each on 4 vCPUs (AMD EPYC, Intel Xeon).", "r²SCAN relaxation of the glass in the DFT code, 6 runs (98 atoms): 110 to 1,325 s each on 16 vCPUs (AMD EPYC, Intel Xeon).", "levels of the glass in the DFT code, once with HSE06 and twice with dielectric-dependent PBE0, 6 runs (98 atoms): 412 to 1,794 s each on 16 vCPUs (AMD EPYC, Intel Xeon).", "melt and quench of the insulator on the channel with PET-MAD, 10 runs (278 atoms): 1,078 to 1,983 s each on 16 vCPUs (AMD EPYC).", "r²SCAN relaxation of the stack in the DFT code, 10 runs (374 atoms): 321 to 508 s each on 16 vCPUs (Intel Xeon)."]}